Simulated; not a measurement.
{"formula": "Ti2GeC", "space_group": "P6_3/mmc", "property": "the elastic constants, and the bulk, shear and Young's moduli", "method": {"name": "small strains, starting from the crystal as relaxed in SCAN", "program": "VASP 6.6.1", "run_in": "SCAN", "as_run": ["VASP strained the relaxed crystal, in SCAN."], "in_general": "The cell is strained slightly along each independent direction, its atoms are relaxed, and the elastic constants are read from the stresses, in the ground state's own method and magnetic order. The moduli are Hill's means for a dense polycrystal at 0 K. They say how a perfect crystal gives at first, and nothing of when it yields or breaks. Our DFT code, VASP or ABINIT gives the forces and stresses, and our own scripts fit the constants to them. Outside our DFT code they also relax the atoms, and they correct VASP's stress for its cutoff."}, "notes": ["VASP strained the relaxed crystal, in SCAN."], "values": {"bulk_modulus_in_GPa": 170, "shear_modulus_in_GPa": 117, "Young's_modulus_in_GPa": 286}, "structure": {"cell": {"a": 3.073, "c": 12.875}, "sites": [["Ti", "4f", "1/3", "2/3", 0.5896], ["Ge", "2c", "1/3", "2/3", 0.25], ["C", "2a", 0, 0, 0]], "relaxed_in": "SCAN", "starting_structure": "a calculated one from the Materials Project"}, "notes_on_the_results": {"notes": ["Elastic constants in GPa (atoms relaxed under strains of about 2%, x along a and y in the plane of a and b): C₁₁ = 313, C₁₂ = 84.5, C₁₃ = 106, C₃₃ = 318, C₄₄ = 129.", "A polycrystal, by Hill's mean: bulk modulus 170 GPa, shear modulus 117 GPa, Young's modulus 286 GPa, Poisson's ratio 0.22."]}, "run_times": {"this_calculation": ["The learned potential PET-OMat, finite-difference Hessian to precondition DFT's relaxation, 4 runs (8 atoms): 10 to 11 s each on 4 vCPUs (AMD EPYC), summing to 41 s.", "VASP, SCAN relaxation in a fixed cell for the elastic constants, 2 runs (8 atoms, 2,904 k-points, 3 steps): 18 to 19 min each on 16 vCPUs.", "VASP, SCAN relaxation in a fixed cell for the elastic constants, 2 runs (8 atoms, 2,904 k-points): 44 min (3 steps) and 64 min (4 steps) on 32 vCPUs (AMD EPYC).", "Together these used 68 vCPU-hours."]}}